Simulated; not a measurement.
{"formula": "Ca2Si5N8", "space_group": "Cc", "property": "Raman spectrum", "method": {"name": "harmonic modes at Γ, from force constants, Born charges and Raman tensors by perturbation theory in r²SCAN, with Placzek's formula for a powder's areas at 532 nm and 300 K, off resonance", "program": "The DFT code, with our own scripts for the modes, their symmetries and their areas", "known_error": "In our tests on 40 insulators, half of 110 measured Raman lines were met within 1.4%, and nine in ten within 7%; the line of largest area was the one that is measured strongest in 8 of 10 crystals (whose spectra we took from memory), and no efficiency was set against a measured one."}, "notes": ["Strongest means of largest area. Widths aren't calculated, and a narrow line may stand taller.", "Only a few kinds of bond are examined in naming a mode's motion, so it may also stretch others.", "The remaining notes are on the crystal's structure and ground state.", "The gap in r²SCAN is typically 20 to 30% too narrow, by our tests."], "caution": "Some of these results are doubtful; see the notes after them.", "structure": {"cell": {"a": 14.338, "b": 5.599, "c": 9.679, "beta": 111.99}, "sites": [["Ca", "4a", 0, 0.2361, 0], ["Ca", "4a", 0.1093, 0.2464, 0.6957], ["Si", "4a", 0.0571, 0.1941, 0.3511], ["Si", "4a", 0.2538, 0.0034, 0.061], ["Si", "4a", 0.2552, 0.2904, 0.3159], ["Si", "4a", 0.3549, 0.4977, 0.124], ["Si", "4a", 0.3618, 0.208, 0.866], ["N", "4a", 0.1283, 0.0098, 0.4944], ["N", "4a", 0.1306, 0.3437, 0.271], ["N", "4a", 0.2949, 0.258, 0.1677], ["N", "4a", 0.295, 0.017, 0.4138], ["N", "4a", 0.3027, 0.2476, 0.6737], ["N", "4a", 0.3331, 0.4859, 0.9329], ["N", "4a", 0.4803, 0.4968, 0.7155], ["N", "4a", 0.4861, 0.1395, 0.9275]], "relaxed_in": "r²SCAN", "starting_structure": "a calculated one from the Materials Project"}, "values": {"lines_allowed_by_symmetry": 87, "strongest_line_cm-1": 154, "strongest_line_percent_of_area": 9, "strongest_line_efficiency_1e-9_per_cm_per_sr": 14, "total_efficiency_1e-9_per_cm_per_sr": 150, "lines": [{"frequency_cm-1": 100, "symmetry": "A″", "area_percent_of_strongest": "<1", "kinetic_energy_and_motion": "Ca 42%, N 38%, Si 20%"}, {"frequency_cm-1": 112, "symmetry": "A′", "area_percent_of_strongest": 15, "kinetic_energy_and_motion": "Ca 69%, N 17%"}, {"frequency_cm-1": 113, "symmetry": "A″", "area_percent_of_strongest": 20, "kinetic_energy_and_motion": "N 62%, Si 20%, Ca 19%"}, {"frequency_cm-1": 130, "symmetry": "A″", "area_percent_of_strongest": 4, "kinetic_energy_and_motion": "Ca 92%"}, {"frequency_cm-1": 154, "symmetry": "A′", "area_percent_of_strongest": 100, "kinetic_energy_and_motion": "Ca 94%"}, {"frequency_cm-1": 160, "symmetry": "A′", "area_percent_of_strongest": 48, "kinetic_energy_and_motion": "N 49%, Ca 42%"}, {"frequency_cm-1": 176, "symmetry": "A″", "area_percent_of_strongest": 32, "kinetic_energy_and_motion": "Ca 47%, N 31%, Si 22%"}, {"frequency_cm-1": 178, "symmetry": "A″", "area_percent_of_strongest": 6, "kinetic_energy_and_motion": "Ca 87%"}, {"frequency_cm-1": 188, "symmetry": "A′", "area_percent_of_strongest": 47, "kinetic_energy_and_motion": "Ca 50%, N 29%, Si 21%"}, {"frequency_cm-1": 190, "symmetry": "A″", "area_percent_of_strongest": 5, "kinetic_energy_and_motion": "Ca 69%, N 16%"}, {"frequency_cm-1": 200, "symmetry": "A′", "area_percent_of_strongest": 11, "kinetic_energy_and_motion": "N 48%, Ca 33%, Si 19%"}, {"frequency_cm-1": 206, "symmetry": "A′", "area_percent_of_strongest": 13, "kinetic_energy_and_motion": "Ca 58%, N 21%, Si 21%"}, {"frequency_cm-1": 214, "symmetry": "A′", "area_percent_of_strongest": 19, "kinetic_energy_and_motion": "Ca 66%, N 21%"}, {"frequency_cm-1": 237, "symmetry": "A″", "area_percent_of_strongest": 7, "kinetic_energy_and_motion": "Ca 45%, N 39%, Si 17%"}, {"frequency_cm-1": 242, "symmetry": "A′", "area_percent_of_strongest": 11, "kinetic_energy_and_motion": "N 56%, Si 28%, Ca 17%"}, {"frequency_cm-1": 248, "symmetry": "A″", "area_percent_of_strongest": 2, "kinetic_energy_and_motion": "N 39%, Ca 38%, Si 23%"}, {"frequency_cm-1": 256, "symmetry": "A′", "area_percent_of_strongest": 4, "kinetic_energy_and_motion": "N 45%, Ca 31%, Si 24%"}, {"frequency_cm-1": 274, "symmetry": "A′", "area_percent_of_strongest": 56, "kinetic_energy_and_motion": "Si 40%, N 36%, Ca 24%"}, {"frequency_cm-1": 275, "symmetry": "A″", "area_percent_of_strongest": 8, "kinetic_energy_and_motion": "N 39%, Ca 37%, Si 24%"}, {"frequency_cm-1": 276, "symmetry": "A″", "area_percent_of_strongest": 16, "kinetic_energy_and_motion": "N 45%, Si 28%, Ca 27%"}, {"frequency_cm-1": 287, "symmetry": "A″", "area_percent_of_strongest": 21, "kinetic_energy_and_motion": "N 36%, Ca 35%, Si 29%"}, {"frequency_cm-1": 300, "symmetry": "A′", "area_percent_of_strongest": 6, "kinetic_energy_and_motion": "N 68%, Si 24%"}, {"frequency_cm-1": 309, "symmetry": "A′", "area_percent_of_strongest": 9, "kinetic_energy_and_motion": "Si 43%, N 32%, Ca 24%"}, {"frequency_cm-1": 320, "symmetry": "A′", "area_percent_of_strongest": 1, "kinetic_energy_and_motion": "N 70%, Si 25%"}, {"frequency_cm-1": 326, "symmetry": "A″", "area_percent_of_strongest": 5, "kinetic_energy_and_motion": "Si 50%, N 48%"}, {"frequency_cm-1": 333, "symmetry": "A″", "area_percent_of_strongest": 9, "kinetic_energy_and_motion": "Si 59%, N 39%"}, {"frequency_cm-1": 345, "symmetry": "A″", "area_percent_of_strongest": 4, "kinetic_energy_and_motion": "N 74%, Si 24%"}, {"frequency_cm-1": 356, "symmetry": "A″", "area_percent_of_strongest": 4, "kinetic_energy_and_motion": "N 50%, Si 38%"}, {"frequency_cm-1": 370, "symmetry": "A′", "area_percent_of_strongest": 10, "kinetic_energy_and_motion": "N 61%, Si 37%"}, {"frequency_cm-1": 372, "symmetry": "A″", "area_percent_of_strongest": 5, "kinetic_energy_and_motion": "Si 52%, N 47%"}, {"frequency_cm-1": 387, "symmetry": "A′", "area_percent_of_strongest": 7, "kinetic_energy_and_motion": "N 50%, Si 42%"}, {"frequency_cm-1": 395, "symmetry": "A′", "area_percent_of_strongest": 23, "kinetic_energy_and_motion": "N 56%, Si 35%"}, {"frequency_cm-1": 395, "symmetry": "A″", "area_percent_of_strongest": 11, "kinetic_energy_and_motion": "N 53%, Si 43%"}, {"frequency_cm-1": 398, "symmetry": "A′", "area_percent_of_strongest": 20, "kinetic_energy_and_motion": "N 53%, Si 46%"}, {"frequency_cm-1": 414, "symmetry": "A″", "area_percent_of_strongest": 5, "kinetic_energy_and_motion": "N 63%, Si 36%"}, {"frequency_cm-1": 425, "symmetry": "A′", "area_percent_of_strongest": 13, "kinetic_energy_and_motion": "Si 52%, N 46%"}, {"frequency_cm-1": 434, "symmetry": "A″", "area_percent_of_strongest": 2, "kinetic_energy_and_motion": "N 58%, Si 40%"}, {"frequency_cm-1": 448, "symmetry": "A′", "area_percent_of_strongest": 22, "kinetic_energy_and_motion": "N 70%, Si 30%"}, {"frequency_cm-1": 448, "symmetry": "A″", "area_percent_of_strongest": 17, "kinetic_energy_and_motion": "Si 52%, N 47%"}, {"frequency_cm-1": 455, "symmetry": "A′", "area_percent_of_strongest": 18, "kinetic_energy_and_motion": "N 51%, Si 49%"}, {"frequency_cm-1": 457, "symmetry": "A″", "area_percent_of_strongest": 5, "kinetic_energy_and_motion": "N 52%, Si 46%"}, {"frequency_cm-1": 469, "symmetry": "A″", "area_percent_of_strongest": 5, "kinetic_energy_and_motion": "N 51%, Si 48%"}, {"frequency_cm-1": 479, "symmetry": "A′", "area_percent_of_strongest": 8, "kinetic_energy_and_motion": "N 65%, Si 33%"}, {"frequency_cm-1": 489, "symmetry": "A′", "area_percent_of_strongest": 6, "kinetic_energy_and_motion": "Si 57%, N 42%"}, {"frequency_cm-1": 506, "symmetry": "A″", "area_percent_of_strongest": 3, "kinetic_energy_and_motion": "Si 51%, N 48%"}, {"frequency_cm-1": 518, "symmetry": "A′", "area_percent_of_strongest": 26, "kinetic_energy_and_motion": "Si 52%, N 46%"}, {"frequency_cm-1": 530, "symmetry": "A″", "area_percent_of_strongest": 4, "kinetic_energy_and_motion": "N 56%, Si 43%"}, {"frequency_cm-1": 556, "symmetry": "A″", "area_percent_of_strongest": 8, "kinetic_energy_and_motion": "N 53%, Si 44%"}, {"frequency_cm-1": 578, "symmetry": "A″", "area_percent_of_strongest": 9, "kinetic_energy_and_motion": "N 56%, Si 42%"}, {"frequency_cm-1": 585, "symmetry": "A′", "area_percent_of_strongest": 11, "kinetic_energy_and_motion": "Si 82%, N 18%"}, {"frequency_cm-1": 597, "symmetry": "A′", "area_percent_of_strongest": 2, "kinetic_energy_and_motion": "N 72%, Si 25%"}, {"frequency_cm-1": 620, "symmetry": "A″", "area_percent_of_strongest": 2, "kinetic_energy_and_motion": "Si 75%, N 25%"}, {"frequency_cm-1": 659, "symmetry": "A′", "area_percent_of_strongest": 48, "kinetic_energy_and_motion": "Si 76%, N 24%"}, {"frequency_cm-1": 666, "symmetry": "A″", "area_percent_of_strongest": 6, "kinetic_energy_and_motion": "Si 65%, N 35%"}, {"frequency_cm-1": 673, "symmetry": "A″", "area_percent_of_strongest": 2, "kinetic_energy_and_motion": "N 51%, Si 49%"}, {"frequency_cm-1": 694, "symmetry": "A′", "area_percent_of_strongest": 11, "kinetic_energy_and_motion": "Si 87%"}, {"frequency_cm-1": 700, "symmetry": "A′", "area_percent_of_strongest": 28, "kinetic_energy_and_motion": "Si 54%, N 46%"}, {"frequency_cm-1": 713, "symmetry": "A′", "area_percent_of_strongest": 10, "kinetic_energy_and_motion": "Si 51%, N 49%; stretches Si–N"}, {"frequency_cm-1": 718, "symmetry": "A″", "area_percent_of_strongest": 8, "kinetic_energy_and_motion": "Si 52%, N 47%; stretches Si–N"}, {"frequency_cm-1": 740, "symmetry": "A′", "area_percent_of_strongest": 34, "kinetic_energy_and_motion": "Si 50%, N 49%; stretches Si–N"}, {"frequency_cm-1": 754, "symmetry": "A″", "area_percent_of_strongest": 8, "kinetic_energy_and_motion": "N 54%, Si 46%; stretches Si–N"}, {"frequency_cm-1": 760, "symmetry": "A′", "area_percent_of_strongest": 18, "kinetic_energy_and_motion": "N 59%, Si 41%; stretches Si–N"}, {"frequency_cm-1": 777, "symmetry": "A′", "area_percent_of_strongest": 8, "kinetic_energy_and_motion": "N 75%, Si 25%; stretches Si–N"}, {"frequency_cm-1": 787, "symmetry": "A″", "area_percent_of_strongest": 1, "kinetic_energy_and_motion": "N 61%, Si 39%; stretches Si–N"}, {"frequency_cm-1": 801, "symmetry": "A″", "area_percent_of_strongest": 3, "kinetic_energy_and_motion": "N 74%, Si 26%; stretches Si–N"}, {"frequency_cm-1": 813, "symmetry": "A′", "area_percent_of_strongest": 10, "kinetic_energy_and_motion": "N 78%, Si 22%; stretches Si–N"}, {"frequency_cm-1": 836, "symmetry": "A″", "area_percent_of_strongest": 2, "kinetic_energy_and_motion": "N 77%, Si 23%; stretches Si–N"}, {"frequency_cm-1": 838, "symmetry": "A′", "area_percent_of_strongest": 3, "kinetic_energy_and_motion": "N 77%, Si 23%; stretches Si–N"}, {"frequency_cm-1": 841, "symmetry": "A′", "area_percent_of_strongest": "<1", "kinetic_energy_and_motion": "N 79%, Si 21%; stretches Si–N"}, {"frequency_cm-1": 855, "symmetry": "A″", "area_percent_of_strongest": 3, "kinetic_energy_and_motion": "N 76%, Si 24%; stretches Si–N"}, {"frequency_cm-1": 892, "symmetry": "A″", "area_percent_of_strongest": 3, "kinetic_energy_and_motion": "N 77%, Si 23%; stretches Si–N"}, {"frequency_cm-1": 897, "symmetry": "A′", "area_percent_of_strongest": 6, "kinetic_energy_and_motion": "N 83%, Si 17%; stretches Si–N"}, {"frequency_cm-1": 908, "symmetry": "A″", "area_percent_of_strongest": 3, "kinetic_energy_and_motion": "N 75%, Si 25%; stretches Si–N"}, {"frequency_cm-1": 916, "symmetry": "A′", "area_percent_of_strongest": 3, "kinetic_energy_and_motion": "N 77%, Si 23%; stretches Si–N"}, {"frequency_cm-1": 926, "symmetry": "A″", "area_percent_of_strongest": 6, "kinetic_energy_and_motion": "N 76%, Si 24%; stretches Si–N"}, {"frequency_cm-1": 939, "symmetry": "A′", "area_percent_of_strongest": 3, "kinetic_energy_and_motion": "N 83%, Si 17%; stretches Si–N"}, {"frequency_cm-1": 942, "symmetry": "A″", "area_percent_of_strongest": 2, "kinetic_energy_and_motion": "N 76%, Si 24%; stretches Si–N"}, {"frequency_cm-1": 959, "symmetry": "A′", "area_percent_of_strongest": 31, "kinetic_energy_and_motion": "N 81%, Si 19%; stretches Si–N"}, {"frequency_cm-1": 967, "symmetry": "A′", "area_percent_of_strongest": 3, "kinetic_energy_and_motion": "N 87%; stretches Si–N"}, {"frequency_cm-1": 968, "symmetry": "A″", "area_percent_of_strongest": 1, "kinetic_energy_and_motion": "N 84%, Si 16%; stretches Si–N"}, {"frequency_cm-1": 989, "symmetry": "A′", "area_percent_of_strongest": 2, "kinetic_energy_and_motion": "N 81%, Si 19%; stretches Si–N"}, {"frequency_cm-1": 995, "symmetry": "A″", "area_percent_of_strongest": 4, "kinetic_energy_and_motion": "N 90%; stretches Si–N"}, {"frequency_cm-1": 1021, "symmetry": "A″", "area_percent_of_strongest": 2, "kinetic_energy_and_motion": "N 77%, Si 22%; stretches Si–N"}, {"frequency_cm-1": 1035, "symmetry": "A′", "area_percent_of_strongest": 2, "kinetic_energy_and_motion": "N 87%; stretches Si–N"}, {"frequency_cm-1": 1071, "symmetry": "A″", "area_percent_of_strongest": 2, "kinetic_energy_and_motion": "N 78%, Si 22%; stretches Si–N"}, {"frequency_cm-1": 1081, "symmetry": "A″", "area_percent_of_strongest": 2, "kinetic_energy_and_motion": "N 82%, Si 18%; stretches Si–N"}, {"frequency_cm-1": 1107, "symmetry": "A′", "area_percent_of_strongest": 93, "kinetic_energy_and_motion": "N 79%, Si 21%; stretches Si–N"}], "optical_modes_by_where_symmetry_allows_them": {"Raman and infrared": "43A′ + 44A″"}, "mean_electronic_permittivity": 4.06}, "ground_state": {"method": "r²SCAN", "program": "dft", "energy_above_hull_meV_per_atom": 0, "magnetic_order": "none"}, "notes_on_the_results": {"notes": ["The line at 1107 cm⁻¹ is 93% as strong as the strongest, so a small error could make them change places.", "In the vibration at 154 cm⁻¹, with the largest move of an atom taken as 0.1 Å, the first-order changes of length include −0.05 to +0.11 Å for Ca–N (2.31 to 2.66 Å long, and changing most at 2.66).", "For the three strongest lines, the sites with at least 15% of the kinetic energy are: Ca1 (57%) and Ca2 (37%) in the A′ line at 154 cm⁻¹; N1 (39%) and N7 (29%) in the A′ line at 1107 cm⁻¹; Si3 (18%), Si5 (18%) and Ca1 (16%) in the A′ line at 274 cm⁻¹. An element's sites are numbered in the structure's order.", "Polar modes are given at their transverse frequencies, with only the Raman area that is scattered within about 15 cm⁻¹ of those. Their longitudinal and oblique waves scatter at other frequencies, up to 1135 cm⁻¹, and are left out of the lines, the total and the shares.", "A separate calculation of its harmonic spectrum, by frozen waves, found no imaginary mode at its own wavevectors."]}, "run_times": {"this_property": ["r²SCAN DFPT Γ-point phonons, permittivity and Born charges with their ground state (30 atoms, 30 k-points, further k-points of its own for the field's response): 92 s on 16 vCPUs (AMD EPYC).", "r²SCAN DFPT Raman tensors and χ⁽²⁾ with their ground state (30 atoms, 18 k-points, 48-point k-mesh for the density and further k-points of its own for the field's response): 4.0 min on 16 vCPUs (AMD EPYC).", "Together these used 89 vCPU-minutes."]}}